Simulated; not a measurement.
{"formula": "Ba2CaAg2CuF14", "space_group": "C2/c", "property": "relaxed structure and formation energy", "method": {"name": "r²SCAN+U (U = 3 eV on Cu)", "program": "dft", "known_error": "On oxides, oxysalts and halides of mono- and divalent Cu in our tests, each left out of the fit of its elements' energies, it missed measured formation enthalpies by 0.02 eV per atom on average. Its competing phases and elements may have used any of our builds. Put on one zero, their energies agreed within 0.13 meV per atom in nine of ten, but about one magnetic run in fifty ended in another state."}, "notes": ["DFT took every step of the relaxation. No distortion of lower symmetry was looked for, except any that an order of spins or orbitals brings, so the crystal may be unstable against one.", "The hull is built from a list of measured and predicted phases of these elements, in the same method. Most of those were relaxed by a learned potential and then loosely by DFT, which in a few left the potential's cell as it was.", "The energies of the metals with a U, and of O₂, F₂ and Cl₂, each have a shift that is fitted to measured formation enthalpies.", "A label such as F1 counts that element's sites, in the structure's order.", "Its gap is called direct or indirect in the zone of the magnetic cell, which is twice as large as the crystal's primitive cell and folds its bands.", "r²SCAN+U can choose the wrong magnetic order, or give one to a crystal that really has none.", "Where Cu is beyond divalent, the gap and the moments can be false: r²SCAN with a U gave both to LaCuO₃, whose films are paramagnetic metals (Wang et al., arXiv:2504.07369, 2025)."], "caution": "Some of these results are doubtful; see the notes after them.", "structure": {"cell": {"a": 13.907, "b": 5.436, "c": 15.062, "beta": 90.75}, "sites": [["Ag", "8f", 0.12, 0.4756, 0.3759], ["Ba", "8f", 0.1892, 0.426, 0.1225], ["Ca", "4e", 0, 0.9255, 0.25], ["Cu", "4a", 0, 0, 0], ["F", "8f", 0.0171, 0.4143, 0.6595], ["F", "8f", 0.044, 0.0784, 0.1151], ["F", "8f", 0.0838, 0.2864, 0.4917], ["F", "8f", 0.1265, 0.1921, 0.2835], ["F", "8f", 0.1358, 0.2193, 0.9588], ["F", "8f", 0.1628, 0.2915, 0.7736], ["F", "8f", 0.2387, 0.09, 0.5928]], "relaxed_in": "r²SCAN+U (U = 3 eV on Cu)", "before_relaxation": {"source": "a calculated one from the Materials Project", "space_group": "Cc", "cell": {"a": 14.204, "b": 5.579, "c": 15.372, "beta": 91.26}, "sites": [["Ag", "4a", 0, 0.0282, 0], ["Ag", "4a", 0.2404, 0.0295, 0.2509], ["Ba", "4a", 0.3105, 0.0757, 0.0003], ["Ba", "4a", 0.4283, 0.4214, 0.7502], ["Ca", "4a", 0.1206, 0.4163, 0.6261], ["Cu", "4a", 0.1169, 0.4979, 0.8756], ["F", "4a", 0.0382, 0.2223, 0.8834], ["F", "4a", 0.0727, 0.4338, 0.262], ["F", "4a", 0.1012, 0.083, 0.7165], ["F", "4a", 0.1378, 0.0846, 0.5344], ["F", "4a", 0.1647, 0.4324, 0.9884], ["F", "4a", 0.1968, 0.2327, 0.3641], ["F", "4a", 0.2435, 0.314, 0.1567], ["F", "4a", 0.2589, 0.2714, 0.8361], ["F", "4a", 0.2847, 0.209, 0.6466], ["F", "4a", 0.358, 0.4013, 0.4704], ["F", "4a", 0.3803, 0.1038, 0.2816], ["F", "4a", 0.4557, 0.29, 0.102], ["F", "4a", 0.4801, 0.2262, 0.915], ["F", "4a", 0.4981, 0.1887, 0.5954]]}}, "values": {"formation_energy_eV_per_atom": -2.687, "energy_above_hull_meV_per_atom": 26, "band_gap_eV": 1.14, "gap_is_direct": true, "least_direct_gap_eV": 1.14, "density_g_per_cm3": 5.02, "volume_Å3_per_atom": 14.23, "magnetic_order": "antiferromagnetic", "kind_of_order_is_decided_in_this_method": true, "net_moment_μB_per_formula_unit": 0.0, "dimensions_of_bonding": 3, "is_polar": false, "nearest_neighbours_Å": {"Cu–F": 1.88, "Ag–F": 2.05, "Ca–F": 2.29, "Ba–F": 2.61}, "neighbours": {"Ag": "6 F at 2.05 to 2.09 Å [AgF₆ octahedron, angles 85 to 102°]", "Ba": "11 F at 2.61 to 3.25 Å [1 more F at 3.52 Å]", "Ca": "8 F at 2.29 to 2.57 Å", "Cu": "6 F (2 at 1.88, 2 at 1.95 and 2 at 2.32 Å) [CuF₆ octahedron, uneven bonds, angles 83 to 97°]", "F1": "1 Ag at 2.06 Å, 1 Ca at 2.31 Å and 1 Ba at 2.61 Å", "F2": "1 Cu at 1.88 Å, 1 Ca at 2.29 Å and 1 Ba at 2.77 Å", "F3": "1 Cu at 1.95 Å, 1 Ag at 2.09 Å (Cu–F–Ag 127°) and 1 Ba at 2.90 Å", "F4": "1 Ag at 2.08 Å, 1 Ca at 2.33 Å and 2 Ba at 2.88 and 3.25 Å", "F5": "1 Ag at 2.09 Å, 1 Cu at 2.32 Å (Ag–F–Cu 119°) and 2 Ba at 2.80 and 2.85 Å", "F6": "1 Ag at 2.09 Å, 1 Ca at 2.57 Å and 2 Ba at 2.77 and 2.83 Å", "F7": "1 Ag at 2.05 Å and 2 Ba at 2.76 and 2.92 Å"}, "shortest_distances_of_other_pairs_Å": {"Ag–Ca": 3.5, "Ag–Ba": 3.61, "Ag–Cu": 3.61, "Ca–Cu": 3.79, "Ba–Cu": 3.95}, "lowest_mixture_of_other_formulas": [{"formula": "Ba3Cu2F12", "space_group": "Pnnm", "share_of_atoms": 0.425, "formation_energy_eV_per_atom": -3.053, "structure_is_by_analogy": true}, {"formula": "CaAgF4", "space_group": "I4/mcm", "share_of_atoms": 0.3, "formation_energy_eV_per_atom": -2.812, "structure_is_by_analogy": true}, {"formula": "BaAg2F8", "space_group": "I-4", "share_of_atoms": 0.275, "formation_energy_eV_per_atom": -2.08, "structure_is_by_analogy": true}], "energy_above_that_mixture_meV_per_atom": 26}, "notes_on_the_results": {"notes": ["The crystal's relaxation began in space group Cc with 40 atoms in the primitive cell, and ended within 0.03 Å of the higher symmetry of space group C2/c.", "Through its 6 F, Ag shares a face with 1 Ba, edges with 3 Ba and 1 Ca, and corners with 1 Ba, 1 Ca and 2 Cu. Through its 11 F, Ba shares a face with 1 Ag, edges with 3 Ag, 3 Ba, 3 Ca and 1 Cu, and corners with 1 Ag, 2 Ba and 2 Cu. Through its 8 F, Ca shares edges with 2 Ag and 6 Ba, and corners with 2 Ag and 2 Cu. Through its 6 F, Cu shares edges with 2 Ba, and corners with 4 Ag, 4 Ba and 2 Ca.", "Started from a learned potential's guess instead, DFT ends with 24 of the 40 atoms over 0.15 Å from the places that are given, by up to 0.39 Å for F, in a cell that is strained by up to 5%, and with other spins. That is 289 meV higher for all 40 atoms together, though on another k-mesh.", "The formation energy is relative to fcc Ag, bcc Ba, fcc Ca, Cu's fitted energy and F₂'s fitted energy.", "No other structure of this formula was found to lie lower.", "Occupations of the d shells' natural orbitals, out of 1 for each spin, with U = 3 eV on Cu: Cu, majority 1.00 × 2, 0.99 × 2, 0.98 and minority 1.00 × 2, 0.99, 0.98, 0.22.", "The electrons with a U may settle in several states, and this is the lowest that a search found in this cell.", "The crystal has moments on Ag, which has no U, and in our tests on such compounds the gap in r²SCAN+U was typically a third of HSE06's."]}, "run_times": {"relaxation_and_ground_state": ["The learned potential PET-MAD, first guess at the structure, which DFT may not use (40 atoms): 13 s on 4 vCPUs (Intel Xeon).", "r²SCAN+U single point, 46 runs: from 9 s (40 atoms, 24 k-points, light settings) to 4.2 min (160 atoms, 12 k-points, spin-polarised, light settings) on 16 vCPUs (AMD EPYC), summing to 42 min.", "r²SCAN+U search for the lowest filling of the orbitals, 3 runs (40 atoms, spin-polarised, light settings): from 81 s to 17 min (both of those: 9 k-points) on 4 vCPUs (AMD EPYC), summing to 32 min.", "r²SCAN+U search for the lowest filling of the orbitals (80 atoms, 4 k-points, spin-polarised, light settings): 50 s on 16 vCPUs (AMD EPYC).", "r²SCAN+U relaxation, 13 runs (spin-polarised): from 53 s (40 atoms, 16 k-points, 6 steps) to 5.2 min (40 atoms, 80 k-points, 11 steps) on 16 vCPUs, summing to 37 min.", "r²SCAN+U single point with band energies, 2 runs (80 atoms, 48 k-points, spin-polarised): 5.8 min (bands at 37 k-points) and 8.0 min (bands at 62 k-points) on 16 vCPUs (AMD EPYC).", "Together these used 27 vCPU-hours."]}}